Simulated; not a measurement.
{"formula": "Sc2Se2S", "space_group": "C2/m", "property": "phonon spectrum", "method": {"name": "harmonic phonons by finite displacements in r²SCAN", "program": "The DFT code for the forces and phonopy 4.13 for the interpolation, with our own scripts for the force constants and sums", "known_error": "In our tests of r²SCAN on insulators without moments, the highest optical frequency at Γ, without any longitudinal shift, was typically 1.3% from the measured one (91 crystals) and the entropy at 298 K 1.2% (62), with nine in ten within about 6 and 4%, but one soft polar mode was 30% too low."}, "notes": ["The force constants are from frozen waves at 6 distinct wavevectors, on a superlattice that is at least 12 Å across.", "The LO–TO splitting is from Born charges and ε∞ found by perturbation theory with r²SCAN.", "The optical frequencies at Γ are without the shift of the longitudinal modes.", "The sums over the modes are given whether or not the crystal survives to each temperature, and leave out anharmonicity and thermal expansion.", "An instability between the calculated wavevectors could be missed, as could a weak one to a uniform strain.", "The Debye temperature is that of a Debye spectrum with the same mean frequency, and can lie far from the usual one, which rests on the sound waves.", "The dispersion's lines are in the reciprocal axes of the conventional cell, and run from Γ up to the wave that doubles the primitive cell. A point with * is interpolated, which is least sure for the lowest branches, and can make a real mode imaginary. At ζ = 0 the longitudinal modes have their shift for that direction.", "Wavevectors q are in the reciprocal axes of the conventional cell. After ≡ comes the shortest equivalent one."], "values": {"has_imaginary_modes": false, "highest_frequency_cm-1": 357, "optical_frequencies_at_gamma_cm-1": [102, 114, 119, 137, 138, 141, 143, 146, 152, 158, 159, 168, 172, 184, 195, 196, 208, 215, 239, 249, 252, 268, 273, 283, 286, 286, 323], "highest_longitudinal_frequency_at_gamma_cm-1": 357, "frequencies_at_zone_boundary_cm-1": {"q = (0, 0, 1/2)": [54, 62, 95, 107, 110, 115, 116, 139, 140, 143, 147, 151, 156, 163, 171, 179, 182, 189, 213, 214, 237, 239, 244, 260, 267, 268, 281, 292, 309, 347], "q = (1, 0, 1/2) ≡ (0, 1, 1/2)": [63, 90, 93, 95, 98, 115, 121, 126, 137, 139, 151, 156, 159, 166, 171, 171, 179, 183, 209, 221, 231, 234, 237, 256, 267, 278, 290, 294, 312, 314], "q = (1/2, 1/2, 1/2)": [63, 79, 96, 96, 108, 114, 124, 127, 131, 134, 149, 151, 154, 162, 163, 168, 177, 190, 193, 217, 233, 237, 238, 253, 267, 280, 283, 296, 325, 330], "q = (1/2, 1/2, 0)": [63, 82, 84, 88, 107, 124, 125, 134, 136, 139, 150, 154, 156, 164, 165, 175, 180, 193, 207, 217, 223, 238, 245, 259, 267, 269, 287, 300, 307, 335], "q = (1, 0, 0) ≡ (0, 1, 0)": [69, 78, 85, 99, 103, 111, 126, 129, 131, 144, 148, 152, 154, 160, 161, 169, 177, 195, 199, 219, 230, 237, 238, 256, 259, 281, 281, 309, 327, 329]}, "dispersion_cm-1": {"(ζ, 0, 0)": {"ζ = 0": [0, 0, 0, 108, 114, 119, 137, 138, 141, 143, 146, 154, 158, 159, 172, 184, 191, 195, 196, 208, 239, 245, 249, 263, 268, 273, 283, 286, 320, 341], "ζ = 1/2*": [68, 81, 86, 95, 99, 106, 129, 133, 138, 141, 147, 150, 155, 169, 172, 177, 178, 192, 211, 217, 224, 242, 250, 252, 258, 274, 277, 302, 308, 339], "ζ = 1": [69, 78, 85, 99, 103, 111, 126, 129, 131, 144, 148, 152, 154, 160, 161, 169, 177, 195, 199, 219, 230, 237, 238, 256, 259, 281, 281, 309, 327, 329]}, "(0, ζ, 0)": {"ζ = 0": [0, 0, 0, 102, 114, 121, 137, 138, 141, 146, 147, 152, 158, 159, 168, 181, 184, 196, 208, 215, 215, 239, 252, 268, 273, 283, 286, 286, 323, 333], "ζ = 1/2*": [41, 42, 69, 101, 109, 121, 124, 134, 139, 141, 147, 153, 153, 161, 163, 172, 188, 197, 198, 217, 228, 240, 251, 252, 259, 283, 298, 305, 313, 331], "ζ = 1": [69, 78, 85, 99, 103, 111, 126, 129, 131, 144, 148, 152, 154, 160, 161, 169, 177, 195, 199, 219, 230, 237, 238, 256, 259, 281, 281, 309, 327, 329]}, "(0, 0, ζ)": {"ζ = 0": [0, 0, 0, 102, 114, 119, 138, 141, 141, 143, 146, 154, 158, 159, 172, 184, 193, 195, 208, 215, 221, 239, 249, 268, 273, 281, 283, 286, 301, 345], "ζ = 1/4*": [38, 41, 63, 105, 111, 119, 127, 138, 142, 144, 146, 153, 155, 158, 177, 180, 190, 193, 208, 216, 229, 237, 246, 266, 271, 274, 278, 290, 306, 346], "ζ = 1/2": [54, 62, 95, 107, 110, 115, 116, 139, 140, 143, 147, 151, 156, 163, 171, 179, 182, 189, 213, 214, 237, 239, 244, 260, 267, 268, 281, 292, 309, 347]}}, "density_of_states": {"bin_width_cm-1": 20, "percent_of_modes": [0, 0, 2, 5, 6, 7, 11, 14, 9, 8, 3, 9, 7, 6, 5, 5, 3, 1]}, "mean_frequency_cm-1": 185, "mean_frequency_by_element_cm-1": {"Sc": 201, "Se": 144, "S": 237}, "debye_temperature_of_the_mean_frequency_K": 355, "widest_gap_cm-1": 0, "zero_point_energy_meV_per_atom": 34.4, "vibrational_free_energy_meV_per_atom": {"50 K": 34, "100 K": 31, "200 K": 14, "298 K": -13, "600 K": -139, "1000 K": -365}, "vibrational_entropy_J_per_K_mol_atoms": {"50 K": 2.5, "100 K": 9.4, "200 K": 22.1, "298 K": 31.0, "600 K": 47.8, "1000 K": 60.3}, "isochoric_heat_capacity_J_per_K_mol_atoms": {"50 K": 5.8, "100 K": 14.5, "200 K": 21.3, "298 K": 23.1, "600 K": 24.5, "1000 K": 24.8}, "isochoric_specific_heat_at_298_K_J_per_g_K": 0.413, "mean_on_site_force_constant_N_per_m": {"Sc": 122, "Se": 108, "S": 114}, "rms_displacement_along_one_axis_at_298_K_Å": {"Sc": 0.092, "Se": 0.088, "S": 0.088}, "rms_displacement_along_one_axis_at_0_K_Å": {"Sc": 0.048, "Se": 0.042, "S": 0.051}, "rms_displacement_by_axis_at_298_K_Å": {"Sc": {"a": 0.09, "b": 0.089, "c": 0.095}, "Se": {"a": 0.089, "b": 0.085, "c": 0.089}, "S": {"a": 0.083, "b": 0.092, "c": 0.085}}}, "structure": {"cell": {"a": 6.524, "b": 11.458, "c": 6.487, "beta": 107.19}, "sites": [["Sc", "2a", 0, 0, 0], ["Sc", "2d", 0, 0.5, 0.5], ["Sc", "4g", 0, 0.3376, 0], ["Se", "8j", 0.2422, 0.164, 0.252], ["S", "4i", 0.2746, 0, 0.7685]], "relaxed_in": "r²SCAN", "starting_structure": "a calculated one, made by putting other elements into a structure from the Materials Project or the Crystallography Open Database and relaxing it with the learned potential PET-OMat"}, "ground_state": {"method": "r²SCAN", "program": "dft", "energy_above_hull_meV_per_atom": 8, "magnetic_order": "none"}, "notes_on_the_results": {"notes": ["The zone's boundary is listed only where a wave doubles the cell. The softest mode there has 63% of its kinetic energy on Se and 29% on Sc, and moves the atoms mostly along a. Sc moves furthest.", "The spectrum has no gap wider than 6 cm⁻¹.", "The remaining notes are on the crystal's structure and ground state.", "At its size, the gap in r²SCAN is typically 20 to 40% too narrow, by our tests, and can be under half the real one."]}, "run_times": {"this_property": ["r²SCAN single point, 23 runs (10 atoms, 128 k-points): 20 to 72 s each on 4 vCPUs, summing to 17 min.", "r²SCAN single point, 63 runs (20 atoms, 64 k-points): 19 to 49 s each on 16 vCPUs (AMD EPYC), summing to 30 min.", "r²SCAN DFPT permittivity and Born charges with their ground state (10 atoms, 80 k-points, further k-points of its own for the field's response): 56 s on 16 vCPUs (AMD EPYC).", "phonopy, phonon spectrum and thermal properties from given force constants (10 atoms): 3 s on 4 vCPUs (Intel Xeon).", "phonopy, phonon density of states from given force constants (10 atoms): 2 s on 4 vCPUs (Intel Xeon).", "phonopy, phonon dispersion from given force constants (10 atoms): 1 s on 4 vCPUs (Intel Xeon).", "Together these used 9.2 vCPU-hours."]}}